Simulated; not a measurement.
{"formula": "NH4(HF)3F", "space_group": "R3c", "property": "lattice thermal conductivity", "of": {"temperature_K": 300}, "method": {"name": "the phonons' Boltzmann equation with three-phonon, four-phonon and isotope scattering, and wave-like tunnelling between branches, on forces from r²SCAN+rVV10", "program": "The DFT code, phono3py 4.13 and FourPhonon 1.3, with our own scripts for the force constants", "known_error": "In our tests near 300 K, some in PBEsol, crystals that were too anharmonic for this method or had imaginary modes came out at 0.3 to 4 times the measured value."}, "notes": ["An element's sites are numbered in the order in which the structure lists them.", "Wavevectors q are in the reciprocal axes of the conventional cell.", "The remaining notes are on the crystal's structure and ground state.", "In a crystal of molecules, the gap in r²SCAN+rVV10 was typically 35 to 45% narrower than by G₀W₀ in our tests."], "caution": "Some of these results are doubtful; see the notes after them.", "structure": {"cell": {"a": 7.616, "c": 11.594}, "sites": [["N", "6a", 0, 0, 0], ["H", "6a", 0, 0, 0.0883], ["H", "18b", 0.0077, 0.1899, 0.2574], ["H", "18b", 0.0119, 0.1332, 0.9718], ["F", "6a", 0, 0, 0.2472], ["F", "18b", 0.0151, 0.3214, 0.266]], "relaxed_in": "r²SCAN+rVV10", "starting_structure": "a measured one from the Crystallography Open Database"}, "values": {"conductivity_W_per_m_K": null}, "ground_state": {"method": "r²SCAN+rVV10", "program": "dft", "energy_above_hull_meV_per_atom": 0, "magnetic_order": "none"}, "notes_on_the_results": {"notes": ["The conductivity isn't settled, since at 300 K the calculated widths of its phonons are on average 53.6% of their frequencies, counting none as over 100%, and we trust this perturbation theory only up to 8%. Without four-phonon scattering, whose calculated rates are unsure once they are so high, the mean width would be 10.7%. The fitted force constants give no imaginary phonon.", "Much of the heat would pass by tunnelling between modes, which this method overestimates in a crystal of weakly bound layers, chains or molecules. The solution itself came to 2.19 W/(m K), as a mean over directions. That and the figures below may be far off, and count as no values. In our tests, crystals that were too anharmonic mostly came out at 0.4 to 0.9 times their measured conductivities, but CuI at 4 times. The force constants were fitted to the forces in 58 randomly displaced supercells, with Born charges found by perturbation theory with r²SCAN.", "By direction, the solution came to 2.69 W/(m K) in the plane of a and b, and 1.21 along c. The lowest isn't settled, since much of it is tunnelling between modes, which this method overestimates across weakly bound layers or chains. The middle principal value, 2.69, may be too high, since 97% of it is tunnelling between modes, which this method overestimates across weakly bound chains or molecules.", "The heat capacity is 2.50 MJ/(m³ K). In displacements as large as classical thermal motion's, the cubic forces are 29% of the harmonic ones. The strongest bonds set that figure, which says little of a loosely held atom. Over all the modes, most of which carry little heat, the phonons' widths are on average 53.6% of their frequencies, and would be 10.7% without four-phonon scattering. Four-phonon collisions make 57% of the scattering of those that carry the heat.", "Half of the heat is carried by phonons below 88 cm⁻¹, and nine tenths below 246, in a spectrum that reaches 3420 and whose widest gap runs from 1747 to 2837. Half is carried by free paths of over 0.23 nm, in modes that hold 3.3% of the heat capacity. Half is carried by phonons that are faster than 1.5 km/s, and half by those that live longer than 0.16 ps. These medians follow whichever modes still carry the heat, so more scattering can raise them.", "By frequency, in steps of 50 cm⁻¹ from zero, the shares of the heat are 38, 17, 23, 5, 7 and 5%, with 4% above 300. By branch, counted from the lowest at each wavevector, the first 6 carry 14, 17, 11, 2, 2 and 0%, and the other 66 together 54%.", "These are the 8 modes with the largest shares of the heat on this mesh of 225 wavevectors, each with its number of equivalent wavevectors, its frequency, speed and lifetime, and their joint share: branch 2 at q = (1/5, 0, 0), ×6, 26 cm⁻¹, 2.5 km/s, 1.3 ps, 12.2%; branch 3 at q = (0, 0, 1/3), ×2, 32 cm⁻¹, 2.8 km/s, 1.0 ps, 4.1%; branch 3 at q = (1/5, 0, 0), ×6, 48 cm⁻¹, 3.3 km/s, 0.23 ps, 3.5%; branch 1 at q = (1/5, 0, 0), ×6, 19 cm⁻¹, 1.7 km/s, 0.78 ps, 3.4%; branch 1 at q = (1/5, 0, 1/3), ×6, 26 cm⁻¹, 2.1 km/s, 0.58 ps, 3.3%; branch 1 at q = (0, 1/5, 1/3), ×6, 31 cm⁻¹, 2.4 km/s, 0.36 ps, 2.6%; branch 1 at q = (0, 0, 1/3), ×2, 12 cm⁻¹, 1.4 km/s, 1.7 ps, 1.6%; branch 2 at q = (0, 0, 1/3), ×2, 12 cm⁻¹, 1.4 km/s, 1.7 ps, 1.6%. The modes nearest Γ also stand for the longer waves that the mesh misses, so their shares, and those of the lowest frequencies, depend on the mesh. The four-phonon rates are sampled at random, so the lifetime and share of a mode that is scattered mostly that way can be far off.", "It would be 9% higher without four-phonon scattering, the same with one isotope of each element, and the same by relaxation times. Tunnelling between modes gives 97% of it, or 2.1 W/(m K), which is left out of the shares of the heat above. In grains of 100 nm, whose walls scatter every phonon, it is 2.19 W/(m K), or 100% as much. That includes 2.1 W/(m K) of tunnelling, which was calculated again with the walls' scattering added to the modes' widths. Of the heat in those grains, tunnelling aside, half is carried below 90 cm⁻¹ and nine tenths below 247, and the lowest three branches carry 41%. Tunnelling isn't calculated again for the mean values without four-phonon scattering and with one isotope of each element, but is held at 2.1 W/(m K).", "By the fitted force constants, the lowest optical mode at Γ is 51 cm⁻¹, moving the atoms mostly along c, with 98% of its kinetic energy on F (96% on F2); and the lowest mode of the waves that double the cell, at q = (0, 1/2, 1), is 33 cm⁻¹, with 94% of its kinetic energy on F (88% on F2). Under 40 cm⁻¹ the fit can be off by tens of cm⁻¹, and can hide a weak instability. A mode can be low because its atoms are heavy, so these shares needn't show which atom is held most loosely.", "At 300 K its phonons are strongly damped. Heat then also shifts their frequencies, which is left out, and can change the value by a third or more. The widths and the four-phonon share may be too high, and the conductivity too low, since the crystal has stiff bonds, with phonons up to 3420 cm⁻¹, and where such bonds swing, as in a molecular ion, this method can overstate four-phonon scattering. Hydrogen's zero-point motion is large, and its effect on the force constants is left out. In our test, r²SCAN gave LiH 1.5 times its measured conductivity, and NaH 3 times a pressed pellet's.", "A separate calculation of its harmonic spectrum, by frozen waves, found no imaginary mode at its own wavevectors.", "The remaining notes are on the crystal's structure and ground state.", "Its volume ends 8% smaller than in the measured structure from which it began. The calculation leaves out thermal and zero-point expansion."]}, "run_times": {"this_property": ["Drawing of randomly displaced supercells: 3 s on 4 vCPUs (AMD EPYC).", "r²SCAN+rVV10 single point, 62 runs: from 4 s (96 atoms, 4 k-points) to 22 s (120 atoms, 9 k-points) on 16 vCPUs, summing to 11 min.", "r²SCAN DFPT permittivity and Born charges with their ground state (24 atoms, 50 k-points, further k-points of its own for the field's response): 12 s on 16 vCPUs (Intel Xeon).", "phono3py and FourPhonon, phonon Boltzmann transport with three-phonon scattering and randomly sampled four-phonon processes, after a fit of force constants to given forces (24 atoms, 225 three-phonon q-points): 3.0 min on 16 vCPUs (Intel Xeon).", "Together these used 3.8 vCPU-hours."]}}